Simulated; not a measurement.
{"property": "adsorption energy", "adsorbate": "PhSH", "adsorbate_name": "benzenethiol", "adsorbate_formula": "C6H6S", "surface": "Ru(0001), with a quarter layer of O in hcp hollows (2×2)", "series": ["Adsorption of H2S and the thiols, RSH, on Ru(0001), with a quarter layer of O in hcp hollows (2×2), changing the group R", "Adsorption of substituted benzenes on Ru(0001), with a quarter layer of O in hcp hollows (2×2), changing the substituent", "Adsorption of PhSH on metals with adsorbed O, changing the metal, with its usual cover of O", "Adsorption of PhSH on the metals, nitrides and oxides that meet in selective deposition, changing the surface", "Adsorption of PhSH on Ru(0001), changing how the surface is ended"], "definition": "The energy of the slab with one adsorbate, less those of the relaxed clean slab and the free adsorbate, so that a negative one means binding. It has no zero-point, thermal or spin–orbit term.", "method": "Plane-wave PAW DFT, with a dipole correction and Gaussian smearing of 0.2 eV, extrapolated to none. r²SCAN+rVV10 relaxed the slabs at a cutoff of 570 eV with a shifted 2×2 mesh, and their energies are single points with a shifted 3×3 mesh. rev-vdW-DF2 and vdW-DF2 each relaxed the lowest structure and its references again, with no search of its own (so a looser form may be lower in it) and with the slab scaled to its own lattice, at 510 eV (570 for vdW-DF2). The free adsorbate is in a box, at Γ with 0.01 eV of smearing, relaxed from a conformer that the learned potential OrbMol chose. The DFT code's cutoffs are the middle of a smooth edge, and its single points have its search for lower electronic states. The slab's runs have no spin.", "slab": "The slab was cut from the bulk crystal, with 4 atomic layers. The lowest 2 are held at the bulk's places. Its cell has 64 Ru and 4 O, and one adsorbate on one side, which is 0.99 per nm².", "search": "The learned potential PET-MAD with D3 and another learned potential proposed poses from 240 starts and 64 further moves. DFT took a few steps in 12 trials, and went on to relax 6. The search was for the whole molecule, and didn't look for its reactions, whose products may lie much lower. Starts were put in contact, so a barrier may lie between the gas and a structure here.", "known_errors": "This sort of face wasn't checked against measurements. On others r²SCAN+rVV10 mostly bound small adsorbates too strongly, with mean errors of 23% for atoms, radicals and CO on bare metals, 31% for other molecules there and 41% on bare conducting compounds. Against the RPA on its own structures, on Cu, Ru, Mo and TiN, r²SCAN+rVV10 bound molecules more strongly by 0.42 eV on average (44%, in 38 cases), and atoms and radicals by 0.45 eV (12%, in 17). rev-vdW-DF2 did so by 21% and 13%. In 70 random cases, two searches that were at least as thorough as this one differed by over 0.05 eV in five (by up to 1.2 eV, or about 50%), and in a sixth only one of them found a minimum with the molecule whole. So a lower structure is missed in a few per cent or more. In 25 cases, 1.3 to 2 times the area moved the energy by 0.02 eV on average (1%), and 0.19 at most. On ten metallic faces two more held layers moved CO's and O's energies by 0.06 eV on average (2%), and by 0.13 at most.", "adsorption_energy_eV": {"r²SCAN+rVV10": -1.81, "rev-vdW-DF2": -1.6, "vdW-DF2": -1.17}, "agreement": "The 3 functionals agree on the sign. They span 0.64 eV, or 35% of r²SCAN+rVV10's value.", "lower_product_from_another_start": {"about": "So in r²SCAN+rVV10 the whole adsorbate is at best metastable. The barrier to this wasn't calculated and may be high, and other products may lie lower.", "binding": "It is split into C6H5S (bonded to the surface's O and Ru) and H (bonded to the surface's Ru). Within the adsorbate 1 S–H bond opened. Within the slab 2 Ru–O bonds opened.", "energy_from_the_same_zero_eV": {"r²SCAN+rVV10": -2.68, "rev-vdW-DF2": -2.44, "vdW-DF2": -0.13}}, "log10_of_the_desorption_rate_per_s": {"about": "Only an estimate, which takes the binding energy for the barrier. Its prefactor of 1e16 per second is assumed, and could be off by two or three powers of ten. Each 0.1 eV of error in the energy is about another, and r²SCAN+rVV10 mostly binds too strongly, so the true rate is probably higher, and may lie outside the range. A reaction may come first.", "150 °C": {"r²SCAN+rVV10": -6, "range_over_the_functionals": [-6, 2]}, "300 °C": {"r²SCAN+rVV10": 0, "range_over_the_functionals": [0, 6]}}, "in_r²SCAN+rVV10": {"geometry": {"about": "A bond here is a distance within 0.4 Å of the sum of two covalent radii, or 0.3 Å with H.", "binding": "Its S is bonded to 1 Ru of the surface. It donates 1 hydrogen bond.", "bonds_to_the_surface": {"adsorbate S (which had bonds to 1 C and 1 H) to surface Ru": {"ang": [2.4], "bond_index_ICOBI": [0.43]}}, "hydrogen_bonds_ang": [{"adsorbate S–H···O": 2.22}], "height_of_its_lowest_S_over_the_outermost_O_ang": 1.22, "its_most_changed_bonds_free_and_adsorbed_ang": {"S–C": [[1.762, 1.78]], "S–H": [[1.341, 1.353]]}, "angles_free_and_adsorbed_deg": {"at its bonded S": [[96.8], [96.4]]}, "largest_move_in_the_slab_but_for_H_ang": {"Ru": 0.07}, "shortest_distance_to_its_periodic_images_ang": 5.77}, "parts_of_the_energy_eV": {"straining_the_slab": 0.06, "straining_the_adsorbate": 0.02, "between_its_periodic_images_without_the_slab": 0.0, "joining_the_two_in_those_shapes": -1.89}, "rVV10's_term_within_the_whole_eV": -0.6, "bader_charges_e": {"net_on_the_adsorbate's_atoms": 0.15, "at_its_closest_bonds_before_and_after": {"adsorbate S (which had bonds to 1 C and 1 H)": [0.1, 0.08], "surface Ru": [-0.01, 0.04]}}, "dipole_of_the_free_adsorbate_debye": 1.03, "work_function_clean_and_covered_eV": [5.29, 4.43], "d_band_centre_of_the_clean_site_from_the_fermi_level_eV": {"Ru": -1.64}, "structure": {"about": "In Å, from the slab's nearest atom, with z along the outward normal.", "cell_ang": [[10.788, 0.0, 0.0], [-5.394, 9.343, 0.0], [0.0, 0.0, 28.0]], "adsorbate": ["S 2.44 1.75 1.20", "C 3.69 0.84 2.09", "C 3.56 -0.53 2.33", "C 4.60 -1.21 2.94", "C 5.77 -0.53 3.29", "C 5.88 0.83 3.06", "C 4.84 1.53 2.46", "H 1.42 0.90 1.45", "H 2.66 -1.06 2.02", "H 4.51 -2.27 3.12", "H 6.58 -1.07 3.75", "H 6.78 1.36 3.34", "H 4.92 2.59 2.26"], "nearest_atoms_of_the_slab": ["O 0.00 0.00 0.00", "Ru 2.68 1.56 -1.18", "O 5.42 -0.01 -0.06", "Ru -0.02 1.65 -1.16", "Ru 1.42 -0.83 -1.16", "O 2.70 4.68 -0.02", "Ru 1.26 3.87 -1.15", "Ru 3.97 -0.83 -1.16", "Ru 5.40 1.65 -1.16", "Ru 4.13 3.86 -1.15", "Ru 2.69 -3.02 -1.15"]}}, "as_the_other_functionals_relaxed_it": {"rev-vdW-DF2": {"lattice_longer_by_percent": 0.5, "bond_from_its_S_to_Ru_ang": 2.42}, "vdW-DF2": {"lattice_longer_by_percent": 3.6, "binding": "Its S is bonded to 1 Ru of the surface.", "bond_from_its_S_to_Ru_ang": 2.56}}, "orbital_levels_from_the_vacuum_eV": {"about": "An empty level within 1.2 eV of the vacuum is left out.", "r²SCAN+rVV10": {"free_adsorbate": {"highest_filled": -5.56}}}, "runs_below": "They are those on the slab with its adsorbate, and any that ran out of memory. The references' had like inputs, and are left out with their warnings. The first steps were stopped after six on purpose, which the DFT code can call a failure.", "run_times": ["relaxations with a learned potential, and not DFT (81 atoms): 30 s on one shared H100.", "search for poses with the learned potential PET-MAD-S 1.6.0 and D3 (81 atoms): 888 s on 16 vCPUs (Intel Xeon).", "r²SCAN+rVV10 first steps from several poses in the DFT code, 4 runs (81 atoms): 357 to 912 s each on 8 vCPUs (AMD EPYC).", "r²SCAN+rVV10 relaxation, 6 runs (81 atoms): 69 to 1,038 s each on 8 vCPUs (AMD EPYC).", "r²SCAN+rVV10 single point, 3 runs (81 atoms): 414 to 953 s each on 8 vCPUs (AMD EPYC).", "rev-vdW-DF2 relaxation, 2 runs (81 atoms): 182 to 649 s each on 8 vCPUs (AMD EPYC).", "rev-vdW-DF2 single point, 2 runs (81 atoms): 136 to 141 s each on 8 vCPUs (AMD EPYC).", "vdW-DF2 relaxation, 2 runs (81 atoms): 310 to 1,099 s each on 8 vCPUs (AMD EPYC).", "vdW-DF2 single point, 2 runs (81 atoms): 140 to 169 s each on 8 vCPUs (AMD EPYC)."]}